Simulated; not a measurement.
{"formula": "Y2Ni3GaGe4", "space_group": "P-4m2", "property": "optical response and colour of a metal", "method": {"name": "r²SCAN", "program": "dft", "known_error": "In our tests on 21 metals, its reflectance near 633 nm missed the measured one by 4 percentage points in the median, but by 19 to 28 in copper, TiN and AuAl₂, and in an earlier test by 38 in VN."}, "notes": ["The spectrum is that of independent particles, without local fields or spin–orbit coupling. The free electrons' damping isn't calculated, but taken as 0.1 eV. The transitions between bands are smeared by 0.1 eV, and their lifetimes, which would smooth peaks and dips, are left out.", "A reflectance is a flat surface's at normal incidence, and the colour is that of its mirror reflection in daylight. They and ε are means over polarisations. The film is free-standing and has that mean ε, and the sunlight is AM1.5G. The sphere is far smaller than the wavelength, and a value for a range is a mean over photon energy.", "The lowest plasmon is taken as the first energy at which ε₁ rises through zero with an ε₂ under 2, or under 5 if that zero is sharp. The strongest peak of energy loss can lie far higher. Over 8 eV ε₁ often grazes zero, so the plasmon can be many eV wide, and another zero could have counted. Its energy hasn't been tested against measurement."], "values": {"unscreened_plasma_energy_of_free_electrons_eV": 4.48, "least_unscreened_plasma_energy_over_polarisations_eV": 2.98, "polarisation_of_plasmon_and_onset": "across c", "lowest_plasmon_eV": 16.45, "interband_onset_eV": null, "reflectance_percent": {"450 nm": 46, "550 nm": 50, "633 nm": 50, "650 nm": 51}, "permittivity_at_633_nm": {"ε1": 3.1, "ε2": 19}, "interband_ε2": {"0.5 eV": 55, "0.75 eV": 26, "1 eV": 23, "1.25 eV": 17, "1.5 eV": 16, "2 eV": 18, "3 eV": 14, "5 eV": 13}, "colour_CIELAB": {"L*": 76, "a*": 0, "b*": 3, "C*": 3}, "sunlight_absorbed_by_an_opaque_piece_percent": 46, "daylight_through_a_10_nm_film_percent": 26, "width_of_hyperbolic_range_eV": 0.0, "absorption_of_a_small_sphere_in_water_um2_per_um3": {"400 to 700 nm": 15, "700 to 1350 nm": 7.0}, "mean_interband_ε2_from_800_to_2500_nm": 24}, "structure": {"cell": {"a": 4.016, "c": 10.121}, "sites": [["Y", "2g", 0, 0.5, 0.2597], ["Ni", "1a", 0, 0, 0], ["Ni", "2g", 0, 0.5, 0.624], ["Ga", "1b", 0.5, 0.5, 0], ["Ge", "1c", 0.5, 0.5, 0.5], ["Ge", "1d", 0, 0, 0.5], ["Ge", "2g", 0, 0.5, 0.8523]], "relaxed_in": "r²SCAN", "starting_structure": "a calculated one from the Alexandria database"}, "ground_state": {"method": "r²SCAN", "program": "dft", "energy_above_hull_meV_per_atom": 29, "magnetic_order": "none"}, "notes_on_the_results": {"notes": ["The free electrons' plasma energy is 4.48 eV (5.1 across c and 3.0 along c). The plasmon is given for light polarised across c, where the crystal conducts best. That polarisation's ε₁ first rises through zero at 1.48 eV, but with an ε₂ of 16 that is too damped to count as a plasmon. The lowest zero that is sharp, or has little loss, is the plasmon at 16.45 eV.", "For light polarised across c, the ε₂ of the transitions between bands is already over 1 at 0.3 eV, the lowest energy that is looked at, so no onset is given. A clear window, in which it stays under 1 just above the plasmon, is looked for only where the plasmon lies under 5 eV.", "The absorption of a small sphere of it in water has no strong, clear peak between 0.5 and 5 eV, but rises to 39 μm² per μm³ by 5 eV. The sphere's plasmon needs ε₁ near −3.5 and a small ε₂.", "From 3.17 eV to 3.78 eV, ε₁ is negative for one polarisation and positive for another, and that is the widest of several such stretches. But to count as hyperbolic it has to be larger in size than ε₂ in both, and no such range is 0.05 eV wide. Within that stretch it comes nearest at 3.36 eV, where ε is 2.1 + 13i across c and −0.80 + 13i along c."]}, "run_times": {"this_property": ["r²SCAN single point with independent-particle optics (10 atoms, 384 k-points, 192-point k-mesh for the optics, 149 bands, k·p interpolation between the k-points): 99 s on 4 vCPUs (AMD EPYC)."]}}